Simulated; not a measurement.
{"formula": "LaMg3P3", "space_group": "R-3", "property": "Bader charges", "method": {"name": "r²SCAN, with Bader's analysis of the density", "program": "our DFT code", "known_error": "In our tests on over 100 crystals, our DFT code's and VASP's mean charges of an element differed by 0.01 e in the median, and by about 0.3 e at most, in perchlorates, where our DFT code's match a calculation with all the electrons."}, "notes": ["A Bader charge is not an oxidation state: in a salt it's usually smaller, and in an alloy it also counts how the atoms share the space.", "Our own script averages the atoms' charges, and gives any maximum of the density on a bond between two like atoms of a non-metal or metalloid to those atoms.", "The remaining notes are on the crystal's structure and ground state.", "The gap in r²SCAN is typically 20 to 30% too narrow, by our tests."], "caution": "The crystal's structure or ground state is in some doubt; see the notes after the results.", "structure": {"cell": {"a": 7.425, "c": 21.057}, "sites": [["La", "6c", 0, 0, 0.167], ["Mg", "18f", 0.008, 0.3148, 0.621], ["P", "18f", 0.0047, 0.3548, 0.413]], "relaxed_in": "r²SCAN", "starting_structure": "a calculated one from the Alexandria database"}, "values": {"mean_charges_e": {"La": 1.75, "Mg": 1.61, "P": -2.19}, "mean_basin_volumes_Å3": {"La": 22.2, "Mg": 6.7, "P": 41.5}}, "ground_state": {"method": "r²SCAN", "program": "our DFT code", "energy_above_hull_meV_per_atom": 38, "magnetic_order": "none"}, "notes_on_the_results": {"notes": ["The remaining notes are on the crystal's structure and ground state.", "Another structure of this formula, one built by analogy with a form of LaZn₃P₃, in space group P6_3/mmc, lies 19 meV per atom below the crystal."]}, "run_times": {"this_property": ["Our DFT code, r²SCAN single point with Bader charges (14 atoms, 5×5×5 k-mesh): 13 s on 4 vCPUs (AMD EPYC)."]}}